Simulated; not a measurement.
{"formula": "BaIrBi2", "space_group": "Cmcm", "property": "relaxed structure and formation energy", "method": {"name": "r²SCAN+rVV10", "program": "dft"}, "notes": ["A learned potential took the relaxation's first steps, and DFT finished it. No distortion of lower symmetry was looked for, except any that an order of spins or orbitals brings, so the crystal may be unstable against one.", "The values with spin–orbit coupling rest on a further run, with no atom moved. All the others leave it out. In our tests on four compounds of Pb, formation energies lay 0.12 eV per atom below measured enthalpies on average without the coupling, and 0.03 below with it.", "The hull is built from a list of measured and predicted phases of these elements, in the same method. Most of those were relaxed by a learned potential and then loosely by DFT, which in a few left the potential's cell as it was.", "In our tests the cohesive energies of 22 transition metals missed by 0.4 eV per atom on average, and a compound carries its elements' errors in proportion.", "Without spin–orbit coupling, which lowers free atoms of Tl, Pb, Bi and Po, the cohesive energy is too high.", "The states at the Fermi level are averaged over about 0.1 eV.", "A label such as Bi1 counts that element's sites, in the structure's order.", "The formation energy is relative to bcc Ba, fcc Ir and rhombohedral Bi.", "Our list of phases has no other structure of this formula, so none was compared."], "values": {"formation_energy_eV_per_atom": -0.519, "energy_above_hull_meV_per_atom": 93, "cohesive_energy_eV_per_atom": 4.25, "band_gap_eV": 0.0, "states_at_fermi_level_per_eV_per_atom": 0.46, "unenhanced_sommerfeld_coefficient_mJ_per_K2_per_mol_of_atoms": 1.1, "density_g_per_cm3": 10.45, "volume_Å3_per_atom": 29.7, "magnetic_order": "none", "formation_energy_with_spin_orbit_eV_per_atom": -0.476, "band_gap_with_spin_orbit_eV": 0.0, "states_at_fermi_level_with_spin_orbit_per_eV_per_atom": 0.51, "dimensions_of_bonding": 3, "is_polar": false, "nearest_neighbours_Å": {"Ir–Bi": 2.65, "Ba–Bi": 3.66}, "neighbours": {"Ba": "10 Bi at 3.66 to 3.95 Å and 5 Ir (4 at 3.82 and 1 at 3.89 Å)", "Ir": "5 Bi (1 at 2.65 and 4 at 2.76 Å) and 5 Ba (4 at 3.82 and 1 at 3.89 Å)", "Bi1": "1 Ir at 2.65 Å, 2 Bi at 3.14 Å and 6 Ba (4 at 3.70 and 2 at 3.95 Å)", "Bi2": "4 Ir at 2.76 Å, 4 Bi at 3.52 Å and 4 Ba (2 at 3.66 and 2 at 3.67 Å)"}, "lowest_mixture_of_other_formulas": [{"formula": "BaBi2", "space_group": "P2_1/m", "share_of_atoms": 0.75, "formation_energy_eV_per_atom": -0.817, "structure_is_by_analogy": true}, {"formula": "Ir", "share_of_atoms": 0.25}], "energy_above_that_mixture_meV_per_atom": 93}, "structure": {"cell": {"a": 4.971, "b": 19.22, "c": 4.973}, "sites": [["Ba", "4c", 0, 0.1098, 0.25], ["Ir", "4c", 0, 0.3122, 0.25], ["Bi", "4c", 0, 0.4503, 0.25], ["Bi", "4c", 0, 0.7502, 0.25]], "relaxed_in": "r²SCAN+rVV10", "before_relaxation": {"source": "a calculated one from the Alexandria database", "space_group": "Cmcm", "cell": {"a": 4.97, "b": 19.631, "c": 5.068}, "sites": [["Ba", "4c", 0, 0.1101, 0.25], ["Ir", "4c", 0, 0.3138, 0.25], ["Bi", "4c", 0, 0.4504, 0.25], ["Bi", "4c", 0, 0.7483, 0.25]]}}, "notes_on_the_results": {"notes": ["No lower state came from starting with parallel or opposed spins."], "on_the_method": {"known_error": "On compounds with a large volume per atom in our tests, it missed measured formation enthalpies by 0.06 eV per atom and volumes by 1.7% on average. Its competing phases and elements may have used any of our builds. Put on one zero, their energies agreed within 0.13 meV per atom in nine of ten, but about one magnetic run in fifty ended in another state."}}, "run_times": {"relaxation_and_ground_state": ["The learned potential PET-MAD, first guess at the structure, which DFT may not use (8 atoms): 11 s on 4 vCPUs (AMD EPYC).", "r²SCAN+rVV10 single point, 5 runs (8 atoms): from 11 s (200 k-points, light settings) to 19 s (48 k-points, spin-polarised) on 4 vCPUs (Intel Xeon), summing to 71 s.", "r²SCAN+rVV10 single point, 8 runs: from 6 s (8 atoms, 189 k-points, spin-polarised, light settings) to 11 s (16 atoms, 96 k-points, spin-polarised, light settings) on 16 vCPUs, summing to 69 s.", "r²SCAN+rVV10 relaxation (8 atoms, 160 k-points, 5 steps): 9 s on 16 vCPUs (AMD EPYC).", "r²SCAN+rVV10 single point with band energies (8 atoms, 216 k-points, bands at 202 k-points): 9 s on 16 vCPUs (AMD EPYC).", "r²SCAN+rVV10 single point with density of states (8 atoms, 72 k-points, 576-point k-mesh for the density of states): 9 s on 16 vCPUs (AMD EPYC).", "r²SCAN+rVV10+SOC single point with density of states (8 atoms, 72 k-points, 576-point k-mesh for the density of states): 29 s on 16 vCPUs (Intel Xeon).", "Together these used 39 vCPU-minutes."]}}